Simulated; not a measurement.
{"formula": "PbTa4O11", "space_group": "R32", "property": "effective masses", "method": {"name": "r²SCAN without spin–orbit coupling or phonons, as the bare bands' conductivity masses, averaged over each edge's carriers at 300 K", "program": "The DFT code and BoltzTraP2 26.3.1", "known_error": "We have no test on bands as narrow as its holes', whose masses depend strongly on the functional, and whose real carriers often hop as small polarons, while in our tests the electrons' masses of 12 semiconductors were 8% off HSE06's."}, "notes": ["A carrier's mass is the harmonic mean over directions.", "The distance to the next band is the least at one k-point, among the states within 0.1 eV of the edge.", "Spin–orbit coupling on its heavy atoms can change the masses markedly.", "Coordinates of k are in the reciprocal axes of the conventional cell.", "The remaining notes are on the crystal's structure and ground state.", "In a wide-gap oxide of Ti, V, Nb, Ta, Mo or W, the gap in r²SCAN is typically 0 to 15% below the measured edge of absorption, by our tests."], "values": {"electron_mass_mₑ": 2.2, "electron_masses_by_direction_mₑ": {"in the ab plane": 2.0, "along c": 2.7}, "electron_density_of_states_mass_mₑ": 5.7, "effective_density_of_conduction_states_at_300_K_per_cm3": 3.4e+20, "conduction_bottom_at": "zone-boundary point k = (0, 0.5, 1)", "distance_to_the_next_conduction_band_eV": 0.04, "hole_mass_mₑ": 4.8, "hole_masses_by_direction_mₑ": {"in the ab plane": 5.4, "along c": 4.0}, "hole_density_of_states_mass_mₑ": 7.3, "effective_density_of_valence_states_at_300_K_per_cm3": 4.9e+20, "valence_top_at": "zone-boundary point k = (0.5, 0, 0.5)", "distance_to_the_next_valence_band_eV": 0.0}, "structure": {"cell": {"a": 6.245, "c": 36.943}, "sites": [["Pb", "6c", 0, 0, 0.082], ["Ta", "6c", 0, 0, 0.2506], ["Ta", "9d", 0.3683, 0, 0], ["Ta", "9e", 0.6429, 0, 0.5], ["O", "6c", 0, 0, 0.1562], ["O", "6c", 0, 0, 0.3434], ["O", "9d", 0.7511, 0, 0], ["O", "9e", 0.2439, 0, 0.5], ["O", "18f", 0.0257, 0.2687, 0.2811], ["O", "18f", 0.0518, 0.7718, 0.7817]], "relaxed_in": "r²SCAN", "starting_structure": "a measured one from the Crystallography Open Database"}, "ground_state": {"method": "r²SCAN", "program": "dft", "energy_above_hull_meV_per_atom": 0, "magnetic_order": "none"}, "notes_on_the_results": {"notes": ["The remaining notes are on the crystal's structure and ground state.", "The crystal's relaxation began in space group R3 with 32 atoms in the primitive cell, and ended within 0.03 Å of the higher symmetry of space group R32."]}, "run_times": {"this_property": ["r²SCAN single point with band energies, 5 runs (32 atoms, 32 k-points): from 18 s (bands at 35 k-points) to 2.2 min (bands at 320 k-points) on 16 vCPUs (AMD EPYC), summing to 6.8 min.", "r²SCAN single point with band energies (32 atoms, 32 k-points, bands at 1 k-point): 17 s on 4 vCPUs (AMD EPYC).", "BoltzTraP2, band interpolation and Boltzmann transport (32 atoms, 12 bands, 416 irreducible k-points): 7 s on 4 vCPUs (AMD EPYC).", "Together these used 1.8 vCPU-hours."]}}